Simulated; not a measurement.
{"formula": "ScMgPt4Si2", "space_group": "Amm2", "property": "relaxed structure and formation energy", "method": {"name": "r²SCAN", "program": "our DFT code", "known_error": "On alloys and other crystals with few anions or none in our tests, it missed measured formation enthalpies by 0.05 eV per atom and volumes by 1.5% on average. Its competing phases and elements may have used any of our builds. Put on one zero, their energies agreed within 0.13 meV per atom in nine of ten, but about one magnetic run in fifty ended in another state."}, "notes": ["A learned potential took the relaxation's first steps, and DFT finished it. No distortion of lower symmetry was looked for, except any that an order of spins or orbitals brings, so the crystal may be unstable against one.", "The values with spin–orbit coupling rest on a further run, with no atom moved. All the others leave it out. In our tests on six compounds, our DFT code and VASP differed by 0.01 eV per atom on average in the coupling's effect on the formation energy.", "The hull is built from a list of measured and predicted phases of these elements, in the same method. Most of those were relaxed by a learned potential and then loosely by DFT, which in a few left the potential's cell as it was.", "In our tests the cohesive energies of 22 transition metals missed by 0.4 eV per atom on average, and a compound carries its elements' errors in proportion.", "The states at the Fermi level are averaged over about 0.1 eV.", "A label such as Pt1 counts that element's sites, in the structure's order.", "The formation energy is relative to hcp Sc (ferromagnetic in r²SCAN, unlike the real metal; the moments lower that metal by about 40 meV per Sc atom), hcp Mg, fcc Pt and diamond Si.", "Our list of phases has no other structure of this formula, so none was compared."], "structure": {"cell": {"a": 7.012, "b": 3.538, "c": 10.122}, "sites": [["Sc", "2a", 0, 0, 0], ["Mg", "2b", 0.5, 0, 0.0783], ["Pt", "4c", 0.2029, 0, 0.6807], ["Pt", "4c", 0.2974, 0, 0.4059], ["Si", "2a", 0, 0, 0.279], ["Si", "2b", 0.5, 0, 0.8049]], "relaxed_in": "r²SCAN", "before_relaxation": {"source": "a calculated one from the Open Quantum Materials Database", "space_group": "Amm2", "cell": {"a": 7.056, "b": 3.563, "c": 10.173}, "sites": [["Sc", "2a", 0, 0, 0], ["Mg", "2b", 0.5, 0, 0.0795], ["Pt", "4c", 0.2036, 0, 0.6807], ["Pt", "4c", 0.2968, 0, 0.4074], ["Si", "2a", 0, 0, 0.2794], ["Si", "2b", 0.5, 0, 0.806]]}}, "values": {"formation_energy_eV_per_atom": -1.004, "energy_above_hull_meV_per_atom": 24, "cohesive_energy_eV_per_atom": 5.73, "band_gap_eV": 0.0, "states_at_fermi_level_per_eV_per_atom": 0.28, "unenhanced_sommerfeld_coefficient_mJ_per_K2_per_mol_of_atoms": 0.65, "density_g_per_cm3": 11.98, "volume_Å3_per_atom": 15.69, "magnetic_order": "none", "formation_energy_with_spin_orbit_eV_per_atom": -0.978, "band_gap_with_spin_orbit_eV": 0.0, "states_at_fermi_level_with_spin_orbit_per_eV_per_atom": 0.29, "dimensions_of_bonding": 3, "is_polar": true, "nearest_neighbours_Å": {"Pt–Si": 2.43, "Mg–Si": 2.77, "Sc–Si": 2.82}, "neighbours": {"Sc": "3 Si (1 at 2.82 and 2 at 2.85 Å), 8 Pt (4 at 2.90 and 4 at 2.92 Å) and 2 Sc at 3.54 Å [2 more Pt at 3.53 Å]", "Mg": "3 Si (1 at 2.77 and 2 at 2.90 Å) and 8 Pt (4 at 2.86 and 4 at 2.92 Å)", "Pt1": "3 Si (1 at 2.43 and 2 at 2.48 Å), 4 Pt (1 at 2.85, 1 at 2.86 and 2 at 2.96 Å), 2 Sc at 2.92 Å and 2 Mg at 2.92 Å", "Pt2": "3 Si (1 at 2.45 and 2 at 2.49 Å), 4 Pt (1 at 2.84, 1 at 2.86 and 2 at 2.96 Å), 2 Mg at 2.86 Å and 2 Sc at 2.90 Å", "Si1": "6 Pt (2 at 2.45 and 4 at 2.48 Å) and 3 Sc (1 at 2.82 and 2 at 2.85 Å)", "Si2": "6 Pt (2 at 2.43 and 4 at 2.49 Å) and 3 Mg (1 at 2.77 and 2 at 2.90 Å)"}, "shortest_distances_of_other_pairs_Å": {"Mg–Mg": 3.54, "Si–Si": 3.54, "Sc–Mg": 3.59}, "lowest_mixture_of_other_formulas": [{"formula": "Sc2Pt3Si2", "space_group": "Pbam", "share_of_atoms": 0.438, "formation_energy_eV_per_atom": -1.274, "structure_is_from": "the Materials Project"}, {"formula": "Mg2Pt3Si", "space_group": "R-3m", "share_of_atoms": 0.375, "formation_energy_eV_per_atom": -0.87, "structure_is_by_analogy": true}, {"formula": "Pt2Si", "space_group": "I4/mmm", "share_of_atoms": 0.188, "formation_energy_eV_per_atom": -0.769, "structure_is_from": "the Materials Project"}], "energy_above_that_mixture_meV_per_atom": 24}, "notes_on_the_results": {"notes": ["No lower state came from starting with parallel spins."]}, "run_times": {"relaxation_and_ground_state": ["The learned potential PET-MAD, first guess at the structure, which DFT may not use (8 atoms): 13 s on 4 vCPUs (AMD EPYC).", "Our DFT code, r²SCAN single point, 5 runs (8 atoms): from 10 s (240 k-points, light settings) to 26 s (750 k-points) on 4 vCPUs (Intel Xeon), summing to 85 s.", "Our DFT code, r²SCAN relaxation (8 atoms, 288 k-points, 6 steps): 10 s on 16 vCPUs (Intel Xeon).", "Our DFT code, r²SCAN single point with band energies (8 atoms, 400 k-points, bands at 301 k-points): 16 s on 16 vCPUs (Intel Xeon).", "Our DFT code, r²SCAN single point with density of states (8 atoms, 144 k-points, 1,152-point k-mesh for the density of states): 20 s on 4 vCPUs (Intel Xeon).", "Our DFT code, r²SCAN+SOC single point with density of states (8 atoms, 144 k-points, 1,152-point k-mesh for the density of states): 45 s on 16 vCPUs (Intel Xeon).", "Together these used 27 vCPU-minutes."]}}